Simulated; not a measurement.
{"formula": "Sc2MgRh2", "space_group": "P4/mbm", "property": "optical response and colour of a metal", "method": {"name": "r²SCAN", "program": "dft", "known_error": "In our tests on 21 metals, its reflectance near 633 nm missed the measured one by 4 percentage points in the median, but by 19 to 28 in copper, TiN and AuAl₂, and in an earlier test by 38 in VN."}, "notes": ["The spectrum is that of independent particles, without local fields or spin–orbit coupling. The free electrons' damping isn't calculated, but taken as 0.1 eV. The transitions between bands are smeared by 0.1 eV, and their lifetimes, which would smooth peaks and dips, are left out.", "A reflectance is a flat surface's at normal incidence, and the colour is that of its mirror reflection in daylight. They and ε are means over polarisations. The film is free-standing and has that mean ε, and the sunlight is AM1.5G. The sphere is far smaller than the wavelength, and a value for a range is a mean over photon energy.", "The lowest plasmon is taken as the first energy at which ε₁ rises through zero with an ε₂ under 2, or under 5 if that zero is sharp. The strongest peak of energy loss can lie far higher. Over 8 eV ε₁ often grazes zero, so the plasmon can be many eV wide, and another zero could have counted. Its energy hasn't been tested against measurement."], "structure": {"cell": {"a": 7.524, "c": 3.188}, "sites": [["Sc", "4g", 0.1521, 0.6521, 0], ["Mg", "2b", 0, 0, 0.5], ["Rh", "4h", 0.3541, 0.8541, 0.5]], "relaxed_in": "r²SCAN", "starting_structure": "a calculated one from the Alexandria database"}, "values": {"unscreened_plasma_energy_of_free_electrons_eV": 3.85, "least_unscreened_plasma_energy_over_polarisations_eV": 3.7, "polarisation_of_plasmon_and_onset": "along c", "lowest_plasmon_eV": 11.64, "interband_onset_eV": null, "reflectance_percent": {"450 nm": 48, "550 nm": 50, "633 nm": 50, "650 nm": 49}, "permittivity_at_633_nm": {"ε1": -0.06, "ε2": 15}, "interband_ε2": {"0.5 eV": 99, "0.75 eV": 74, "1 eV": 35, "1.25 eV": 23, "1.5 eV": 16, "2 eV": 15, "3 eV": 12, "5 eV": 9.7}, "plasmonic_quality_−ε1/ε2_at_633_nm": 0.0, "colour_CIELAB": {"L*": 76, "a*": -2, "b*": 2, "C*": 2}, "sunlight_absorbed_by_an_opaque_piece_percent": 40, "daylight_through_a_10_nm_film_percent": 28, "width_of_hyperbolic_range_eV": 0.0, "absorption_of_a_small_sphere_in_water_um2_per_um3": {"400 to 700 nm": 18, "700 to 1350 nm": 6.3}, "mean_interband_ε2_from_800_to_2500_nm": 45}, "ground_state": {"method": "r²SCAN", "program": "dft", "energy_above_hull_meV_per_atom": 95, "magnetic_order": "none"}, "notes_on_the_results": {"notes": ["The free electrons' plasma energy is 3.85 eV (3.7 across c and 4.1 along c). The plasmon is given for light polarised along c, where the crystal conducts best. That polarisation's ε₁ first rises through zero at 1.84 eV, but with an ε₂ of 17 that is too damped to count as a plasmon. The lowest zero that is sharp, or has little loss, is the plasmon at 11.64 eV.", "For light polarised along c, the ε₂ of the transitions between bands is already over 1 at 0.3 eV, the lowest energy that is looked at, so no onset is given. A clear window, in which it stays under 1 just above the plasmon, is looked for only where the plasmon lies under 5 eV.", "At 633 nm, by axis, ε is −0.51 + 15i across c and 0.85 + 17i along c.", "The absorption of a small sphere of it in water has no strong, clear peak between 0.5 and 5 eV, but rises to 55 μm² per μm³ by 5 eV. The sphere's plasmon needs ε₁ near −3.5 and a small ε₂.", "From 3.22 eV to 4.47 eV, ε₁ is negative for one polarisation and positive for another, and that is the widest of several such stretches. But to count as hyperbolic it has to be larger in size than ε₂ in both, and no such range is 0.05 eV wide. Within that stretch it comes nearest at 3.54 eV, where ε is 1.5 + 11i across c and −1.8 + 13i along c."]}, "run_times": {"this_property": ["r²SCAN single point with independent-particle optics (10 atoms, 350 k-points, 175-point k-mesh for the optics, 162 bands, k·p interpolation between the k-points): 76 s on 4 vCPUs (AMD EPYC)."]}}